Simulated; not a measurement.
{"formula": "YAuAl3", "space_group": "Pnma", "property": "plasma frequency and Fermi velocity", "method": {"name": "r²SCAN", "program": "The DFT code and BoltzTraP2 26.3.1", "known_error": "In our tests on 28 metals, its plasma frequencies missed the measured ones by 13% in the median and were mostly too high, most of all in the magnets Fe and FeSn, at 1.7 and 2.6 times the measured."}, "notes": ["BoltzTraP2 interpolated the bands from 105 irreducible k-points. The sums over the Fermi surface are at 300 K, without spin–orbit coupling. The plasma frequency is Drude's, unscreened. All electrons are taken to have one mean free path λ, which isn't calculated. Correlations that make electrons heavier are left out."], "values": {"plasma_frequency_eV": 3.28, "rms_fermi_velocity_1e5_m_per_s": 5.29, "resistivity_times_mean_free_path_1e-16_ohm_m2": 25.3, "lowest_plasma_frequency_eV": 2.44, "highest_plasma_frequency_eV": 4.41, "resistivity_times_mean_free_path_along_best_axis_1e-16_ohm_m2": 14.0, "resistivity_times_mean_free_path_along_worst_axis_1e-16_ohm_m2": 44.9}, "structure": {"cell": {"a": 8.399, "b": 4.2, "c": 10.956}, "sites": [["Y", "4c", 0.1811, 0.25, 0.006], ["Au", "4c", 0.104, 0.25, 0.3622], ["Al", "4c", 0.0731, 0.25, 0.5968], ["Al", "4c", 0.3685, 0.25, 0.7093], ["Al", "4c", 0.393, 0.25, 0.3005]], "relaxed_in": "r²SCAN", "starting_structure": "a calculated one from the Alexandria database"}, "ground_state": {"method": "r²SCAN", "program": "dft", "energy_above_hull_meV_per_atom": 98, "magnetic_order": "none"}, "notes_on_the_results": {"notes": ["The plasma frequency is 4.41 eV along b, 2.62 along a and 2.44 along c, with a root mean square of 3.28. On their own k-mesh, these sums have 0.28 states per eV and atom at the Fermi level.", "The resistivity times λ is 14.0 × 10⁻¹⁶ Ω m² along b, 40.1 along a and 44.9 along c, with a harmonic mean of 25.3.", "The remaining notes are on the crystal's structure and ground state.", "The crystal lies 98 meV per atom above another structure of this formula, one built by analogy with a form of CeAuAl₃, in space group I4mm."]}, "run_times": {"this_property": ["r²SCAN single point with band energies, 3 runs (20 atoms, 120 k-points): from 11 s (bands at 105 k-points) to 21 s (bands at 320 k-points) on 16 vCPUs (Intel Xeon), summing to 46 s.", "BoltzTraP2, band interpolation and Boltzmann transport, 2 runs (20 atoms, 9 bands): 5 s (46 irreducible k-points) and 6 s (105 irreducible k-points) on 4 vCPUs (Intel Xeon).", "Together these used 13 vCPU-minutes."]}}